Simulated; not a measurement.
{"formula": "Ga2Te5", "space_group": "Cmc2_1", "property": "self-trapping of a carrier as a small polaron", "of": {"carrier": "hole"}, "method": {"name": "r²SCAN+rVV10 supercell at one k-point, searched from several distortions in PBEsol, with the carrier's self-interaction avoided by taking its energy from an orbital of the distorted, neutral cell and its forces from a run with a twentieth of it", "program": "VASP 6.6.1, with our DFT code for the permittivities", "known_error": "In 34 cases in oxides and halides, of which only three were free holes, it agreed with measurement on whether a carrier traps itself."}, "notes": ["A starting distortion around a single atom was calculated for Te, and for no other element.", "Only a few of the crystal's bonds and sites were distorted, so a trap elsewhere isn't ruled out.", "The values leave out spin–orbit coupling.", "The remaining notes are on the crystal's structure and ground state.", "Without spin–orbit coupling, a narrow gap in r²SCAN+rVV10 of a compound of Sb, Te, Hg or Tl can be too wide as well as too narrow."], "caution": "The crystal's structure or ground state is in some doubt; see the notes after the results.", "structure": {"cell": {"a": 4.163, "b": 16.073, "c": 13.551}, "sites": [["Ga", "4a", 0, 0.0042, 0], ["Ga", "4a", 0, 0.3868, 0.343], ["Te", "4a", 0, 0.014, 0.802], ["Te", "4a", 0, 0.1442, 0.5707], ["Te", "4a", 0, 0.239, 0.2692], ["Te", "4a", 0, 0.3083, 0.9193], ["Te", "4a", 0, 0.3969, 0.5416]], "relaxed_in": "r²SCAN+rVV10", "starting_structure": "a guess, made by putting other elements into another crystal's structure, and relaxing or resizing it with learned potentials"}, "values": {"trapping_energy_eV": 0.0}, "ground_state": {"method": "r²SCAN+rVV10", "program": "our DFT code", "energy_above_hull_meV_per_atom": 8, "magnetic_order": "none"}, "notes_on_the_results": {"notes": ["The supercell has 56 atoms, and its images lie 10.2 Å apart. In that cell, at one mean-value k-point, away from Γ, VASP relaxed eight starting distortions with PBEsol, in which none bound the hole, and then the likeliest of them with r²SCAN+rVV10. In r²SCAN+rVV10, at that k-point, the undistorted cell's highest filled orbital is 97% on Te, counting only what lies within spheres about the atoms.", "No self-trapped hole was found. From the likeliest starting structure it spread too far to count as localised in both functionals, even when the forces that it exerts on the atoms were artificially increased. So the trapping energy is given as 0. A large polaron, wider than the cell, isn't ruled out.", "The remaining notes are on the crystal's structure and ground state.", "The crystal lies 8 meV per atom above another structure of this formula, one from the Materials Project in space group I4/m."]}, "run_times": {"this_property": ["Our DFT code, r²SCAN single point, 2 runs (14 atoms): 18 s (24 k-points) and 36 s (96 k-points) on 4 vCPUs (AMD EPYC).", "Our DFT code, r²SCAN single point with band energies, 2 runs (14 atoms, 24 k-points): 16 s (bands at 34 k-points) and 19 s (bands at 52 k-points) on 16 vCPUs (AMD EPYC).", "Our DFT code, r²SCAN DFPT Γ-point phonons, permittivity and Born charges with their ground state (14 atoms, 81 k-points, 144-point k-mesh for the density and further k-points of its own for the field's response): 4.2 min on 16 vCPUs (AMD EPYC)."]}}